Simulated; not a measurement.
{"formula": "Bi3Al5O12", "space_group": "Ia-3d", "property": "point defect", "of": {"defect": "interstitial Al"}, "method": {"name": "DD-RSH-CAM supercell at one k-point, with the atoms held where r²SCAN left them after a search in PBEsol, and corrected for its size", "program": "VASP 6.6.1, with our DFT code for the band gap and the permittivities, and pydefect 0.10.1 for the correction"}, "notes": ["Charges from +3 to +1 were calculated, in a supercell of 80 atoms whose images lie 10.6 Å apart. There, at one mean-value k-point, away from Γ, VASP relaxed eight defect structures with PBEsol, and then, with r²SCAN, the best at each charge that the defect held. A relaxation stops, often at its first step in the second functional, once it is predicted to gain under 4 meV more in the first or 8 meV in the second, and that gain is counted. One that runs out of steps may have up to 50 meV left. The size correction (after Kumagai and Oba) uses a static permittivity of 35.", "Only its likeliest places were calculated, so a lower one may have been missed. Only the nearest neighbours are listed, so longer bonds may be left out.", "In our tests on nine oxides of Zn, Cd or main-group metals, DD-RSH-CAM's gap was always wider than the measured one, by 0.7 eV on average. So this gap may be too wide, and levels may lie nearer one edge or both than is given.", "The remaining notes are on the crystal's structure and ground state.", "With spin–orbit coupling a gap in r²SCAN is usually too narrow, so it needn't be nearer the real one than the gap without."], "caution": "Some of these results are doubtful; see the notes after them.", "structure": {"cell": {"a": 12.269}, "sites": [["Bi", "24c", 0.125, 0, 0.25], ["Al", "16a", 0, 0, 0], ["Al", "24d", 0.375, 0, 0.25], ["O", "96h", 0.0343, 0.0464, 0.6468]], "relaxed_in": "r²SCAN", "starting_structure": "a calculated one from the Alexandria database"}, "values": {"host_band_gap_eV": 5.19, "stable_charges": null, "transition_levels": [{"charges": "+3/+1", "above_valence_band_eV": 3.68, "below_conduction_band_eV": 1.51}, {"charges": "+1/0", "above_valence_band_eV": null, "below_conduction_band_eV": null}]}, "ground_state": {"method": "r²SCAN", "program": "our DFT code", "energy_above_hull_meV_per_atom": 59, "magnetic_order": "none"}, "notes_on_the_results": {"notes": ["VASP then ran DD-RSH-CAM on three of the defect's structures and on the perfect cell, with the atoms held. Those are the states that were stable in r²SCAN or might become so, and the hybrid hasn't tested any other charge. The valence-band top is the perfect cell's highest level, moved by r²SCAN's step from its k-point to the true top, and the gap of 5.2 eV is DD-RSH-CAM's by our DFT code. These values leave out spin–orbit coupling, which narrows the ground state's gap by 0.53 eV. DD-RSH-CAM's share of exact exchange falls from 100% at short range to 22% at long range, which is the inverse of the crystal's electronic permittivity, and is half way between at 0.4 Å.", "The study in r²SCAN has these doubts. No charge more negative than +1 was calculated. The defect may rearrange again to take more carriers, so which of those are stable isn't known. The hybrid ran only on its structures, so a level beside a charge of 0 isn't settled here either.", "As the Fermi level rises through the gap, the defect's charge seems to go from +3 to +1, then 0. (+3/+1) lies 3.68 eV above the valence-band top and 1.51 eV below the conduction-band bottom. It takes more than one electron at once (negative U), and there the charge +2 lies 0.17 eV higher. (+1/0) isn't settled: at a charge of 0, its electron might trap itself in so polar a crystal, and no distortion that would trap it was calculated. It isn't known whether the defect can turn negative.", "Counting from the valence-band top, the study from r²SCAN's energies, in HSE06's gap of 4.4 eV, has (+3/+1) at 3.07 eV; (+1/0) not settled. That puts (+3/+1) 1.29 eV below HSE06's conduction-band bottom. Not all of that study's levels are settled.", "At a charge of +3, it has 4 O at 1.72 to 1.78 Å. At a charge of +1, it has 4 O at 1.76 to 1.92 Å, and one Bi atom has moved 0.9 Å away from it.", "At a charge of +3, DD-RSH-CAM leaves a force of 0.8 eV/Å, net of any in the perfect cell, on an atom, so that state might gain up to some tenths of an eV by relaxing.", "The remaining notes are on the crystal's structure and ground state.", "The ground state's band edges weren't searched for again with spin–orbit coupling, so its gap with that may be too wide.", "Without spin–orbit coupling, a wide gap in r²SCAN of an oxide of Bi is typically within about 10% of the measured edge of absorption."], "on_the_method": {"known_error": "This sort of defect wasn't checked systematically, but donors' levels deeper than 0.1 eV were 0.4 eV from measured ones on average, and anion vacancies' 0.2 eV."}}, "run_times": {"this_property": ["Our DFT code, r²SCAN DFPT permittivity and Born charges with their ground state (80 atoms, 3×3×3 k-mesh, further k-points of its own for the field's response): 60 s on 16 vCPUs (AMD EPYC).", "Our DFT code, RPA@r²SCAN dielectric matrix at one q-point with its ground state (80 atoms, 1 k-point, 3,852 empty bands, 100 eV screening cutoff): 4.5 min on 16 vCPUs (AMD EPYC).", "Our DFT code, DD-RSH-CAM single point (80 atoms, 2×2×2 k-mesh): 2.7 min on 32 vCPUs (Intel Xeon).", "Our DFT code, r²SCAN single point (80 atoms, 3×3×3 k-mesh): 10 s on 16 vCPUs (AMD EPYC).", "Our DFT code, HSE06 single point (80 atoms, 2×2×2 k-mesh): 2.2 min on 32 vCPUs (AMD EPYC).", "Our DFT code, r²SCAN single point with band energies (80 atoms, 3×3×3 k-mesh, bands at 4 k-points): 12 s on 16 vCPUs (AMD EPYC).", "Our DFT code, r²SCAN DFPT Γ-point phonons, permittivity and Born charges with their ground state (80 atoms, 3×3×3 k-mesh, further k-points of its own for the field's response): 4.6 min on 16 vCPUs (AMD EPYC).", "pydefect, finite-size charge corrections, 14 runs: 2 to 3 s each on 4 vCPUs, summing to 31 s.", "Its runs, timed or not, include those on the perfect crystal, and the semilocal search for the defect's structures."]}}